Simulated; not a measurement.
{"formula": "Ho3Al5O12", "space_group": "Ia-3d", "property": "large polarons", "method": {"name": "r²SCAN, by Fröhlich's model and Feynman's solution of it, from the band masses, the Born charges and the vibrations at Γ", "program": "our DFT code", "known_error": "In our tests on six simple semiconductors and halides, the electrons' coupling lay within 20% of the value that follows from measurements in five (listed by Devreese, arXiv:cond-mat/0004497) and was half of it in CuCl (whose measured phonon we took from memory), and holes, edges of d or f bands and compounds of Pb, Bi or Po weren't tested; none of those tests used our PAW files with 4f in the core."}, "notes": ["With 4f held in the core, the band edges are those of the other electrons, and the real crystal may have a 4f level between them.", "Masses are in electron masses, at the polar phonons' energy from each band edge, and α is the Fröhlich coupling. The model leaves out short-range forces, which can trap a carrier whatever its α.", "The remaining notes are on the crystal's structure and ground state.", "Ho is calculated as trivalent, with its 4f electrons held in the core, so their moment and levels are left out. Its PAW file is pslibrary's, regenerated with an added f projector that was set by agreement with VASP.", "The gap in r²SCAN is usually too narrow, but the 4f levels that are left out, above all Pr's and Tb's, can really lie inside a wide gap, and make the real one narrower still."], "structure": {"cell": {"a": 11.963}, "sites": [["Ho", "24c", 0.125, 0, 0.25], ["Al", "16a", 0, 0, 0], ["Al", "24d", 0.375, 0, 0.25], ["O", "96h", 0.0304, 0.0513, 0.6491]], "relaxed_in": "r²SCAN", "starting_structure": "a calculated one from the Materials Project"}, "values": {"electron_frohlich_coupling": 2.91, "electron_polaron_binding_meV": 224, "electron_polaron_mass_m_e": 1.9, "hole_frohlich_coupling": 4.17, "hole_polaron_binding_meV": 327, "hole_polaron_mass_m_e": 9.7, "mean_longitudinal_polar_phonon_meV": 74}, "ground_state": {"method": "r²SCAN", "program": "our DFT code", "energy_above_hull_meV_per_atom": 0, "magnetic_order_without_4f_moments": "none"}, "notes_on_the_results": {"notes": ["ε∞ is 3.40 and ε₀ is 11.2, and 1/ε∞ − 1/ε₀, as a mean over directions, is 0.205. The longitudinal polar modes that screen most lie between 35 and 107 meV. One mean stands for them only roughly.", "Electrons, at Γ: the conductivity mass is 1.0, and α uses ⟨√m⟩² = 1.0. Summed over the polar modes, α is 2.91, and with a mean phonon of 74 meV the length √(ħ/2mω) is 7.1 Å. The polaron is bound by 224 meV, and its mass is 1.9.", "Holes, at Γ: the conductivity mass is 3.5, and α uses ⟨√m⟩² = 2.1, over 3 bands. Summed over the polar modes, α is 4.17, and with a mean phonon of 74 meV the length √(ħ/2mω) is 5.0 Å. The polaron is bound by 327 meV, and its mass is 9.7. The bands' mixing, which is left out, would make the polaron heavier. By direction and band, the masses run from about 0.78 to 3.7 or more, so one mass stands for them only roughly. So heavy a carrier, with so short a length, may really be a small polaron, which this model doesn't describe. The band is no ellipsoid, and by a rough estimate its warping could change the polaron's mass by a tenth to a fifth.", "Each band within 0.12 eV of an edge is calculated out to 0.4 Å⁻¹ from it, and interpolated smoothly between the calculated directions. The conductivity mass is from the carriers' mean squared speed in those bands, by Boltzmann's weights. Their kT is set to two fifths of the phonons' energy, so that a parabolic band's current would be carried at that energy.", "For the coupling and the range of masses, a band is taken as a parabola in each direction, which understates α and the polaron's mass where it flattens further out. Where it doesn't reach the phonons' energy, the parabola is fitted where it comes nearest to that, and is rough. In the coupling, a split-off band counts by its Boltzmann factor at 300 K, or is left out if it's over 0.04 eV away and flat in some direction. A polaron's mass is the conductivity mass times the factor that Feynman's whole solution gives for the ellipsoid that best fits its band."]}, "run_times": {"this_property": ["Our DFT code, r²SCAN DFPT Γ-point phonons, permittivity and Born charges with their ground state (80 atoms, 3×3×3 k-mesh): 4.2 min on one H100 GPU.", "Our DFT code, r²SCAN single point with band energies (80 atoms, 3×3×3 k-mesh, bands at 49 k-points): 30 s on 16 vCPUs (AMD EPYC).", "Together these used 8.0 vCPU-minutes and 4.2 min of an H100."]}}